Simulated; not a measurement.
{"formula": "K2VP2S7", "space_group": "C2/m", "property": "band gap", "method": {"name": "HSE06, without phonons or spin–orbit coupling", "program": "dft", "known_error": "In our tests on 44 magnetic insulators of 3d metals, HSE06 missed the measured gap, mostly an edge of absorption, by 0.7 eV on average, and was usually too wide."}, "notes": ["HSE06 can open a false gap in a magnetic chalcogenide, pnictide or intermetallic compound of V, Cr, Fe, Co or Ni that is really a metal, or make a real gap far too wide: in one of our tests three times the measured one.", "The remaining notes are on the crystal's structure and ground state.", "r²SCAN+rVV10 can choose the wrong magnetic order, or give one to a crystal that really has none."], "values": {"band_gap_eV": 2.12, "gap_type": "direct", "valence_top_at": "Γ", "conduction_bottom_at": "Γ", "least_direct_gap_eV": 2.12}, "structure": {"cell": {"a": 14.213, "b": 10.305, "c": 8.476, "beta": 110.06}, "sites": [["K", "8j", 0.17, 0.219, 0.6645], ["V", "4g", 0, 0.3192, 0], ["P", "4i", 0.0594, 0, 0.9411], ["P", "4i", 0.3923, 0, 0.6859], ["S", "4i", 0.0046, 0, 0.6925], ["S", "4i", 0.2673, 0, 0.4865], ["S", "4i", 0.3704, 0, 0.9195], ["S", "8j", 0.0286, 0.3316, 0.2971], ["S", "8j", 0.1372, 0.1664, 0.0375]], "relaxed_in": "r²SCAN+rVV10", "starting_structure": "a guess, made by putting other elements into another crystal's structure, and relaxing or resizing it with learned potentials"}, "ground_state": {"method": "r²SCAN+rVV10", "program": "dft", "energy_above_hull_meV_per_atom": 0, "band_gap_eV": 0.76, "magnetic_order": "antiferromagnetic"}, "run_times": {"this_property": ["HSE06 single point with band energies (24 atoms, 12 k-points, bands at 3 k-points, spin-polarised): 80 s on 16 vCPUs (Intel Xeon)."]}}